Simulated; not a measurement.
{"formula": "Ca4YAu5", "space_group": "P4/mmm", "property": "Bader charges", "method": {"name": "r²SCAN, with Bader's analysis of the density", "program": "our DFT code", "known_error": "In our tests on over 100 crystals, our DFT code's and VASP's mean charges of an element differed by 0.01 e in the median, and by about 0.3 e at most, in perchlorates, where our DFT code's match a calculation with all the electrons."}, "notes": ["Sites are numbered by element in the order of the structure's list, and are given only where an element's atoms differ by 0.05 e or more.", "A Bader charge is not an oxidation state: in a salt it's usually smaller, and in an alloy it also counts how the atoms share the space.", "Our own script averages the atoms' charges, and gives any maximum of the density on a bond between two like atoms of a non-metal or metalloid to those atoms.", "Electrons between the atoms, as in an electride, count as an atom's unless the density has a maximum there.", "The values leave out spin–orbit coupling."], "values": {"mean_charges_e": {"Ca": 1.39, "Y": 1.75, "Au": -1.46}, "charges_of_unlike_sites_e": {"Au1": -1.38, "Au2": -1.56, "Au3": -1.4}, "mean_basin_volumes_Å3": {"Ca": 13.9, "Y": 15.2, "Au": 32.7}}, "structure": {"cell": {"a": 3.604, "c": 18.037}, "sites": [["Ca", "2g", 0, 0, 0.1998], ["Ca", "2g", 0, 0, 0.4001], ["Y", "1a", 0, 0, 0], ["Au", "1d", 0.5, 0.5, 0.5], ["Au", "2h", 0.5, 0.5, 0.0921], ["Au", "2h", 0.5, 0.5, 0.3007]], "relaxed_in": "r²SCAN", "starting_structure": "a calculated one from the Alexandria database"}, "ground_state": {"method": "r²SCAN", "program": "our DFT code", "energy_above_hull_meV_per_atom": 35, "magnetic_order": "none"}, "run_times": {"this_property": ["Our DFT code, r²SCAN single point with Bader charges (10 atoms, 392 k-points): 29 s on 4 vCPUs (AMD EPYC)."]}}